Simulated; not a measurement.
{"formula": "Tl2ICl", "space_group": "R3m", "property": "spin–orbit splittings at the band edges", "method": {"name": "r²SCAN with spin–orbit coupling", "program": "dft", "known_error": "In our tests on 11 semiconductors with no atom heavier than tellurium, r²SCAN's split-off energies were typically 5% under the measured ones (in Carrier and Wei, arXiv:cond-mat/0403409), while its gaps are usually too narrow, and its spin splittings have had only one test against measurement (Sakano et al., arXiv:1205.3005)."}, "notes": ["The bands, and so the gap, were made self-consistent with spin–orbit coupling, with no atom moved.", "Coordinates of k are in the reciprocal axes of the conventional cell.", "The remaining notes are on the crystal's structure and ground state.", "Without spin–orbit coupling, the gap in r²SCAN+rVV10 of a halide of Tl or Pb is typically about 10% too narrow.", "With spin–orbit coupling a gap in r²SCAN+rVV10 is usually too narrow, so it needn't be nearer the real one than the gap without."], "caution": "Some of these results are doubtful; see the notes after them.", "structure": {"cell": {"a": 4.551, "c": 24.501}, "sites": [["Tl", "3a", 0, 0, 0], ["Tl", "3a", 0, 0, 0.1849], ["I", "3a", 0, 0, 0.4253], ["Cl", "3a", 0, 0, 0.5934]], "relaxed_in": "r²SCAN+rVV10", "starting_structure": "a calculated one from the Alexandria database"}, "values": {"r²SCAN_gap_without_the_coupling_eV": 2.39, "r²SCAN_gap_with_the_coupling_eV": 2.04, "valence_top_at": "Γ", "conduction_bottom_at": "near k = (0.49, 0, 0.83)", "valence_spin_splitting_meV": 0, "valence_spin_splitting_coefficient_α_eV_Å": "under 0.05", "conduction_spin_splitting_meV": 230, "conduction_spin_splitting_coefficient_α_eV_Å": 1.4}, "ground_state": {"method": "r²SCAN+rVV10", "program": "dft", "energy_above_hull_meV_per_atom": 46, "magnetic_order": "none"}, "notes_on_the_results": {"notes": ["Without the coupling, the valence edge at Γ has three levels within 933 meV. With it, the second pair of levels there lies 722 meV lower than the first, and the third 1.43 eV lower. The closest fit to one threefold level has a split-off energy of 849 meV. That doesn't count as a value, since levels so far apart may be unrelated, and fit by chance.", "Without the coupling, the conduction edge isn't a threefold level that lies clear of the other bands, so it gets no split-off energy.", "Spins at the valence edge: the band's two branches lie within 1 meV of each other. Near Γ they have no splitting that is linear in k, or one with a coefficient under 0.05 eV Å. The fit gives about 0.024, which is too small to be resolved here.", "Spins at the conduction edge: the band's two branches lie 231 meV apart. The edge lies 0.087 Å⁻¹ from the zone-boundary point k = (0.5, 0, 0.5), where time reversal makes them meet, and 68 meV lower than the band there. Near that point they part by 2αk, with a linear coefficient α of 1.44 eV Å along [1 0 −3], 0.59 along [0 1 0], and next to nothing at right angles to both. The spins mix Rashba's pattern with Dresselhaus's. Their component along any one axis makes up at most 87% of their squared length, with each direction of k weighted by its splitting squared. The points that are equivalent to it, or nearly, have other axes, and over them all the share is 44%. Rashba's pattern makes up 82% of the spins' squared length, with the same weights.", "The remaining notes are on the crystal's structure and ground state.", "Another structure of this formula, one from Alexandria in space group R-3m, lies 14 meV per atom below the crystal."]}, "run_times": {"this_property": ["r²SCAN single point, 2 runs (4 atoms): 5 s (64 k-points) and 9 s (256 k-points) on 4 vCPUs (Intel Xeon).", "r²SCAN single point with band energies, 2 runs (4 atoms, 64 k-points): 6 s (bands at 9 k-points) and 10 s (bands at 48 k-points) on 4 vCPUs (Intel Xeon).", "r²SCAN+SOC single point with band energies (4 atoms, 64 k-points, with a search for the band edges over many further k-points): 13 s on 16 vCPUs (Intel Xeon).", "Together these used 5.5 vCPU-minutes."]}}